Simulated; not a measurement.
{"formula": "MnPtAu2", "space_group": "I4/mmm", "property": "Mössbauer parameters", "of": {"nucleus": "197Au"}, "method": {"name": "r²SCAN", "program": "dft", "known_error": "Those of linear gold(I) were 11 to 38% too small, and those of square-planar gold(III) up to 1.9 mm/s off, most of all where the measured one is near zero. These runs use the DFT code's usual PAW data, as the ground state did."}, "notes": ["The hyperfine field rests on the calculated magnetic order, leaves out its orbital and dipolar parts, which can be as large, and isn't given as a value. It has hardly been tested at this nucleus, and may be several times off.", "Spin–orbit coupling is left out, which can move the gradients at and beside Pt and Au. In our tests it moved some heavy elements' by next to nothing, and Bi's in Bi₂Se₃ by over half.", "The gradients are those of the magnetic state, whose order, uneven filling of the orbitals or slight distortion can give a site a gradient or an asymmetry that the structure's symmetry forbids.", "The remaining notes are on the crystal's structure and ground state.", "r²SCAN can give a metal moments that are too large, or that the real one lacks, and can choose the wrong order."], "caution": "Some of these results are doubtful; see the notes after them.", "structure": {"cell": {"a": 4.035, "c": 16.072}, "sites": [["Mn", "4e", 0, 0, 0.1375], ["Pt", "4d", 0, 0.5, 0.25], ["Au", "4c", 0, 0.5, 0], ["Au", "4e", 0, 0, 0.3743]], "relaxed_in": "r²SCAN", "starting_structure": "a calculated one from the Alexandria database"}, "values": {"sites": {"Au1": {"isomer_shift_mm_per_s": null, "quadrupole_splitting_mm_per_s": -0.95, "Vzz_1e21_V_per_m2": -8.95, "asymmetry": 0.07, "Vzz_axis": "at right angles to c", "contact_hyperfine_field_T": null}, "Au2": {"isomer_shift_mm_per_s": null, "quadrupole_splitting_mm_per_s": -1.12, "Vzz_1e21_V_per_m2": -10.5, "asymmetry": 0, "Vzz_axis": "along c", "contact_hyperfine_field_T": null}}}, "ground_state": {"method": "r²SCAN", "program": "dft", "energy_above_hull_meV_per_atom": 49, "magnetic_order": "antiferromagnetic"}, "notes_on_the_results": {"notes": ["The parameters are for atoms at rest. Velocities are for the γ ray of 77.3 keV. The splitting has the sign of eQVzz, for the ground level's tabulated quadrupole moment Q of +547 mb (Stone, IAEA, INDC(NDS)-0833, 2021). A site's number counts its element's sites in the structure's order.", "At Au1 the isomer shift comes out as +0.72 mm/s.", "At Au1, a coarser mesh of k-points changes the quadrupole splitting by 0.06 mm/s.", "At Au1 the calculation gives a contact hyperfine field of zero.", "At Au2 the isomer shift comes out as +1.04 mm/s.", "At Au2 the calculation gives a contact hyperfine field of size 81.4 T.", "By Löwdin's projections in the DFT code, Au1's d orbitals hold 9.74 electrons, and dxy + dx²−y² − (dxz + dyz)/2 − dz² is +0.01, with z along the axis of Vzz; Au2's d orbitals hold 9.72 electrons, and dxy + dx²−y² − (dxz + dyz)/2 − dz² is +0.01, with z along the axis of Vzz. These counts move charge from anions to cations, so they compare only between sites with like neighbours, and to about 0.03 electron. A positive imbalance makes Vzz more positive, but uneven p orbitals, which aren't counted, often outweigh it.", "The isomer shift is against a source in Pt, from the density at the nucleus by a straight line that is fitted to the measured shifts of 12 sites. It misses those by nearly a fifth of their range, so the shift isn't given as a value."]}, "run_times": {"this_property": ["r²SCAN single point with electric field gradients, 3 runs (16 atoms, 726 k-points, spin-polarised): 70 s to 2.5 min each on 16 vCPUs (Intel Xeon), summing to 4.9 min.", "r²SCAN search for the lowest filling of the orbitals with electric field gradients (16 atoms, 726 k-points, spin-polarised): 2.6 min on 16 vCPUs (Intel Xeon).", "r²SCAN single point with electric field gradients on a coarser k-mesh as a check (16 atoms, 324 k-points, spin-polarised): 4.9 min on 4 vCPUs (Intel Xeon).", "r²SCAN single point (16 atoms, 324 k-points, spin-polarised): 28 s on 16 vCPUs (AMD EPYC).", "Together these used 2.5 vCPU-hours."]}}